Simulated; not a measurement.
{"formula": "LaY6Te8", "space_group": "Fm-3m", "property": "plasma frequency and Fermi velocity", "method": {"name": "r²SCAN+rVV10", "program": "The DFT code and BoltzTraP2 26.3.1", "known_error": "In our tests on 28 metals, its plasma frequencies missed the measured ones by 13% in the median and were mostly too high, most of all in the magnets Fe and FeSn, at 1.7 and 2.6 times the measured."}, "notes": ["BoltzTraP2 interpolated the bands from 5456 irreducible k-points. The sums over the Fermi surface are at 300 K, without spin–orbit coupling. The plasma frequency is Drude's, unscreened. All electrons are taken to have one mean free path λ, which isn't calculated. Correlations that make electrons heavier are left out."], "values": {"plasma_frequency_eV": 3.85, "rms_fermi_velocity_1e5_m_per_s": 6.32, "resistivity_times_mean_free_path_1e-16_ohm_m2": 22.2}, "structure": {"cell": {"a": 12.274}, "sites": [["La", "4a", 0, 0, 0], ["Y", "24d", 0, 0.25, 0.25], ["Te", "8c", 0.25, 0.25, 0.25], ["Te", "24e", 0.2633, 0, 0]], "relaxed_in": "r²SCAN+rVV10", "starting_structure": "a calculated one from the Alexandria database"}, "ground_state": {"method": "r²SCAN+rVV10", "program": "dft", "energy_above_hull_meV_per_atom": 31, "magnetic_order": "none"}, "notes_on_the_results": {"notes": ["On their own k-mesh, these sums have 0.44 states per eV and atom at the Fermi level."]}, "run_times": {"this_property": ["r²SCAN+rVV10 single point with band energies, 19 runs (15 atoms, 5×5×5 k-mesh): from 7 s (bands at 16 k-points) to 2.3 min (bands at 1,364 k-points) on 16 vCPUs (AMD EPYC), summing to 19 min.", "BoltzTraP2, band interpolation and Boltzmann transport, 7 runs (15 atoms, 6 bands): from 6 s (16 irreducible k-points) to 80 s (2,024 irreducible k-points) on 4 vCPUs (AMD EPYC), summing to 2.2 min.", "BoltzTraP2, band interpolation and Boltzmann transport (15 atoms, 6 bands, 5,456 irreducible k-points): 7.2 min on 32 vCPUs (AMD EPYC).", "Together these used 8.9 vCPU-hours."]}}